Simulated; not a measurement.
{"material": "amorphous Si₅₇Ca₄₃ oxynitride with 28% N", "family": "silicate glasses and oxynitrides", "design": {"base": "Si", "second": "Ca", "second_percent": 43, "third": null, "third_percent": 0, "fourth": null, "fourth_percent": 0, "nitrogen": 28}, "nominal_atomic_percent": {"Ca": 18.09, "N": 16.22, "O": 41.71, "Si": 23.98}, "method": "One cell of this glass, which learned potentials quenched from the melt and DFT then relaxed. One cell's values scatter about the glass's. Springs kept the hot anions from pairing. So fast a quench leaves more disorder than a real glass has, and the composition may really crystallise or unmix. VASP then calculated the cells in r²SCAN+rVV10 at one k-point, without spin. A cell counts as relaxed if no force is over 0.15 eV/Å. A learned potential proposes how the ions follow a strain or a field, and directions in which it slides are pinned. That can leave one cell's modulus a fifth too high. The moduli are Voigt's averages, an upper bound. Neighbours are counted within 1.32 times the cation's usual distance to its three nearest anions, and their means are over the cations. The mean bond length averages each kind of bond's median. The formation energy is from the elements' crystals and molecules, whose runs had their own cutoff and k-meshes, with no correction. The electrons' responses are plain r²SCAN's. The spectrum is of independent electrons on a finer mesh, with the empty bands raised by HSE06's shift. Tauc's line is fitted where α is 30,000 to 200,000 per cm, and no gap is given where it ends well below the cells' lowest transitions. The index is at 633 nm, from ε∞ in a finite field, with that spectrum's dispersion.", "check_against_measurements": {"summary": "Against measurements on dense films and bulk glasses of oxides and oxynitrides, this method's mean error, and its root-mean-square error in a change, were: density 1% low and 5% (45 cases); Young's modulus 18% low and 21% (29 cases); index 1% high and 3% (34 cases); dielectric constant κ 3% low and 37% (76 cases); Tauc gap 13% low and 23% (31 cases, and 1 with no value). Over amorphous materials of all sorts, they were 1% high and 2% for 50 bond lengths, and 1% high and 13% for 53 coordination numbers. No formation energy or thermal conductivity was compared.", "properties": {"density": {"bar": "met", "least_change_taken_as_resolved": "12%"}, "Young's modulus": {"bar": "missed, with an error in a change of 21% (23% among films), against a bar of 11% and 64% for predicting no change", "least_change_taken_as_resolved": "26%"}, "refractive index": {"bar": "missed, with an error in a change of 4.1% among films, against a bar of 3.5% and 19% for predicting no change", "least_change_taken_as_resolved": "7%"}, "dielectric constant κ": {"bar": "missed, with an error in a change of 37% (45% among films), against a bar of 15% and 90% for predicting no change", "least_change_taken_as_resolved": "45%"}, "Tauc gap": {"bar": "missed, with an error in a change of 23%, against a bar of 9% and 39% for predicting no change", "least_change_taken_as_resolved": "26%"}, "mean bond length": {"bar": "missed, with an error in a change of 2.7% among films, against a bar of 2% and 22% for predicting no change", "least_change_taken_as_resolved": "4%"}, "mean coordination number": {"bar": "missed, with an error in a change of 13% (15% among films), against a bar of 10% and 69% for predicting no change", "least_change_taken_as_resolved": "17%"}}}, "atoms_in_the_cell": {"Ca": 18, "N": 16, "O": 40, "Si": 23}, "density_g_per_cm3": 2.865, "youngs_modulus_gpa": 92.834, "mean_coordination": 4.927, "mean_bond_length_angstrom": 2.087, "formation_energy_ev_per_atom": -2.624, "static_dielectric_constant": 11.469, "refractive_index": 1.763, "tauc_gap_ev": 4.981, "bulk_modulus_gpa": 73.862, "shear_modulus_gpa": 35.967, "electronic_dielectric_constant": 3.035, "hse06_gap_between_levels_at_gamma_ev": 4.136, "failures": [], "structure_from_the_learned_potential": {"cubic_cell_side_angstrom": 10.91, "positions_angstrom": {"Ca": [[4.369, 9.253, 2.073], [7.986, 8.762, 3.074], [1.359, 1.949, 2.073], [10.366, 6.09, 2.698], [8.17, 6.906, 5.912], [7.123, 9.387, 10.461], [5.208, 3.407, 4.378], [3.926, 7.086, 4.515], [4.927, 4.031, 10.507], [9.911, 2.892, 7.564], [1.371, 4.032, 10.073], [0.488, 9.155, 4.819], [1.198, 0.02, 7.975], [2.78, 7.553, 9.824], [8.191, 5.471, 9.982], [0.314, 9.672, 0.345], [8.413, 10.748, 6.975], [6.695, 0.534, 3.973]], "N": [[3.173, 2.313, 9.83], [7.458, 9.319, 5.462], [3.222, 4.874, 5.369], [8.768, 4.691, 1.47], [3.426, 10.386, 9.395], [0.926, 5.683, 6.859], [4.17, 6.792, 2.019], [7.311, 3.579, 9.049], [3.574, 6.404, 7.735], [2.339, 10.872, 5.554], [6.752, 3.671, 6.198], [9.363, 4.625, 5.877], [5.248, 8.261, 8.896], [8.818, 2.209, 0.073], [8.726, 1.844, 5.26], [4.811, 10.056, 6.772]], "O": [[5.589, 7.469, 6.205], [10.404, 6.985, 4.951], [7.636, 3.819, 3.798], [0.23, 0.721, 4.149], [2.394, 3.869, 7.862], [0.229, 3.483, 0.95], [3.078, 5.062, 0.224], [8.576, 9.144, 8.687], [3.94, 0.71, 0.996], [9.162, 10.373, 0.179], [8.827, 10.819, 3.336], [10.218, 0.937, 8.92], [5.624, 2.117, 2.574], [4.859, 1.219, 5.006], [2.285, 8.335, 3.65], [10.194, 4.624, 8.92], [1.554, 6.369, 1.961], [9.823, 7.059, 8.026], [9.816, 2.295, 2.66], [0.446, 8.984, 9.163], [7.647, 0.781, 9.33], [6.157, 5.298, 2.423], [3.57, 1.513, 7.252], [10.905, 8.375, 2.322], [6.001, 2.038, 10.909], [2.052, 2.512, 4.321], [6.25, 10.663, 1.527], [5.11, 9.091, 4.194], [8.213, 6.456, 3.467], [1.529, 0.623, 0.224], [6.378, 5.808, 7.964], [4.866, 3.652, 8.186], [0.655, 1.831, 6.574], [10.414, 9.523, 6.845], [6.537, 7.976, 1.462], [2.297, 8.719, 0.986], [0.688, 4.78, 4.253], [6.059, 5.919, 10.845], [2.886, 4.306, 2.758], [1.068, 6.274, 9.543]], "Si": [[9.57, 3.2, 1.272], [0.08, 5.924, 8.348], [9.544, 1.222, 3.895], [6.389, 4.11, 7.733], [1.589, 8.008, 2.245], [4.502, 9.657, 8.388], [7.377, 2.278, 10.043], [3.008, 5.625, 1.708], [8.194, 3.502, 5.33], [5.15, 6.945, 7.772], [2.624, 5.263, 6.945], [3.893, 0.457, 6.017], [5.506, 1.169, 1.321], [3.024, 0.761, 10.483], [5.738, 6.551, 1.385], [10.061, 8.713, 8.231], [7.729, 5.064, 2.756], [5.841, 9.058, 5.658], [1.357, 1.288, 5.26], [3.51, 2.739, 8.261], [2.204, 4.162, 4.27], [9.184, 0.728, 10.126], [10.755, 5.502, 5.535]]}}, "structure_relaxed_by_dft": {"cubic_cell_side_angstrom": 10.896, "positions_angstrom": {"Ca": [[4.373, 9.239, 2.069], [8.066, 8.731, 3.064], [1.349, 1.92, 2.072], [10.346, 6.061, 2.69], [8.145, 6.876, 5.909], [7.114, 9.351, 10.471], [5.204, 3.398, 4.369], [3.924, 7.084, 4.518], [4.92, 4.045, 10.49], [9.904, 2.878, 7.554], [1.368, 4.03, 10.068], [0.468, 9.153, 4.82], [1.197, 0.015, 7.964], [2.798, 7.532, 9.838], [8.191, 5.477, 9.961], [0.308, 9.65, 0.339], [8.382, 10.726, 6.962], [6.679, 0.51, 3.929]], "N": [[3.152, 2.312, 9.813], [7.463, 9.291, 5.429], [3.227, 4.872, 5.366], [8.746, 4.677, 1.451], [3.415, 10.369, 9.383], [0.926, 5.693, 6.852], [4.167, 6.797, 2.009], [7.312, 3.584, 9.029], [3.568, 6.412, 7.739], [2.344, 10.853, 5.552], [6.737, 3.701, 6.178], [9.356, 4.625, 5.867], [5.257, 8.257, 8.896], [8.805, 2.196, 0.068], [8.715, 1.842, 5.267], [4.834, 10.049, 6.768]], "O": [[5.582, 7.461, 6.201], [10.379, 6.987, 4.938], [7.63, 3.788, 3.784], [0.231, 0.722, 4.151], [2.391, 3.875, 7.852], [0.24, 3.472, 0.958], [3.079, 5.08, 0.21], [8.552, 9.131, 8.682], [3.914, 0.726, 0.997], [9.142, 10.338, 0.186], [8.822, 10.806, 3.327], [10.196, 0.917, 8.899], [5.621, 2.118, 2.56], [4.868, 1.217, 4.994], [2.255, 8.303, 3.675], [10.193, 4.61, 8.91], [1.549, 6.365, 1.953], [9.796, 7.044, 8.024], [9.805, 2.292, 2.659], [0.443, 8.97, 9.147], [7.624, 0.773, 9.317], [6.137, 5.268, 2.415], [3.593, 1.516, 7.238], [10.862, 8.36, 2.324], [5.977, 2.048, 10.874], [2.053, 2.51, 4.31], [6.228, 10.649, 1.496], [5.072, 9.089, 4.201], [8.193, 6.42, 3.471], [1.505, 0.616, 0.21], [6.38, 5.811, 7.963], [4.859, 3.659, 8.18], [0.67, 1.84, 6.573], [10.388, 9.514, 6.835], [6.555, 7.957, 1.485], [2.287, 8.733, 1.013], [0.691, 4.779, 4.247], [6.06, 5.922, 10.829], [2.886, 4.304, 2.747], [1.069, 6.277, 9.543]], "Si": [[9.559, 3.189, 1.264], [0.085, 5.92, 8.342], [9.531, 1.226, 3.899], [6.378, 4.117, 7.722], [1.568, 8.001, 2.258], [4.511, 9.652, 8.384], [7.366, 2.28, 10.02], [3.006, 5.624, 1.704], [8.185, 3.502, 5.324], [5.15, 6.946, 7.772], [2.624, 5.269, 6.939], [3.903, 0.45, 6.009], [5.486, 1.176, 1.301], [3.005, 0.76, 10.464], [5.737, 6.541, 1.393], [10.037, 8.698, 8.219], [7.712, 5.032, 2.746], [5.844, 9.049, 5.646], [1.365, 1.287, 5.254], [3.505, 2.739, 8.246], [2.208, 4.159, 4.264], [9.165, 0.712, 10.115], [10.744, 5.507, 5.53]]}}, "run_times": ["melt and quench on the learned potential PET-MAD-S 1.6 (with VASP's single points, to correct its pressure), 6 runs (97 to 100 atoms): 6,765 to 9,117 s each on 4 vCPUs (AMD EPYC).", "r²SCAN+rVV10 relaxation in VASP, 6 runs (97 to 100 atoms): 236 to 476 s each on 16 vCPUs (AMD EPYC, Intel Xeon).", "r²SCAN response to a field in VASP, 4 runs (97 to 100 atoms): 890 to 1,940 s each on 16 vCPUs (AMD EPYC, Intel Xeon).", "r²SCAN+rVV10 force constants in VASP, 4 runs (97 to 100 atoms): 522 to 1,241 s each on 16 vCPUs (AMD EPYC, Intel Xeon).", "r²SCAN+rVV10 elastic constants in VASP, 6 runs (97 to 100 atoms): 884 to 1,566 s each on 16 vCPUs (AMD EPYC, Intel Xeon).", "HSE06 levels in VASP, 4 runs (97 to 100 atoms): 145 to 295 s each on 16 vCPUs (AMD EPYC, Intel Xeon).", "r²SCAN optical spectrum in VASP, 4 runs (97 to 100 atoms): 445 to 1,575 s each on 16 vCPUs (AMD EPYC, Intel Xeon)."]}